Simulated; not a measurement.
{"formula": "NaCu2HgCl6", "space_group": "C2/c", "property": "electric field gradients and quadrupole couplings", "method": {"name": "r²SCAN+U+rVV10 (U = 3 eV on Cu)", "program": "dft", "known_error": "These runs use the DFT code's usual PAW data, as the ground state did."}, "notes": ["The gradients are for atoms at rest. Vzz is the tensor's principal value of largest size. A coupling is the size of eQVzz/h, for the isotope's tabulated quadrupole moment Q (Stone, IAEA, INDC(NDS)-0833, 2021). A site's number counts its element's sites in the structure's order.", "Spin–orbit coupling is left out, which can move the gradients at and beside Hg. In our tests it moved some heavy elements' by next to nothing, and Bi's in Bi₂Se₃ by over half.", "We haven't compared a gradient at Hg with measurement, so the known error doesn't cover it.", "The gradients are those of the magnetic state, whose order, uneven filling of the orbitals or slight distortion can give a site a gradient or an asymmetry that the structure's symmetry forbids. Where it makes a site's atoms differ, the largest is given. An NQR line leaves out the hyperfine field of that order, which would split it.", "The remaining notes are on the crystal's structure and ground state.", "r²SCAN+U+rVV10 can choose the wrong magnetic order, or give one to a crystal that really has none."], "caution": "Some of these results are doubtful; see the notes after them.", "structure": {"cell": {"a": 12.4, "b": 11.756, "c": 6.621, "beta": 102.19}, "sites": [["Na", "4e", 0, 0.0941, 0.25], ["Cu", "8f", 0.1913, 0.4265, 0.2735], ["Hg", "4e", 0, 0.7344, 0.25], ["Cl", "8f", 0.1213, 0.2608, 0.0933], ["Cl", "8f", 0.1232, 0.0833, 0.6355], ["Cl", "8f", 0.1363, 0.4184, 0.5759]], "relaxed_in": "r²SCAN+U+rVV10 (U = 3 eV on Cu)", "starting_structure": "a calculated one from the Alexandria database"}, "values": {"sites": {"Na": {"Vzz_1e21_V_per_m2": -0.46, "asymmetry": 0.38, "isotope": "23Na", "quadrupole_coupling_size_MHz": 1.15, "highest_NQR_line_MHz": 0.588}, "Cu": {"Vzz_1e21_V_per_m2": -9.73, "asymmetry": 0.92, "isotope": "63Cu", "quadrupole_coupling_size_MHz": 51.8, "highest_NQR_line_MHz": 29.3}, "Hg": {"Vzz_1e21_V_per_m2": -31.7, "asymmetry": 0.15, "Vzz_axis": "towards a neighbouring Cl", "isotope": "201Hg", "quadrupole_coupling_size_MHz": 296, "highest_NQR_line_MHz": 149}, "Cl1": {"Vzz_1e21_V_per_m2": 17.0, "asymmetry": 0.51, "isotope": "35Cl", "quadrupole_coupling_size_MHz": 33.7, "highest_NQR_line_MHz": 17.5}, "Cl2": {"Vzz_1e21_V_per_m2": 9.94, "asymmetry": 0.4, "isotope": "35Cl", "quadrupole_coupling_size_MHz": 19.6, "highest_NQR_line_MHz": 10.1}, "Cl3": {"Vzz_1e21_V_per_m2": -12.9, "asymmetry": 0.75, "isotope": "35Cl", "quadrupole_coupling_size_MHz": 25.6, "highest_NQR_line_MHz": 13.9}}}, "ground_state": {"method": "r²SCAN+U+rVV10", "program": "dft", "energy_above_hull_meV_per_atom": 50, "magnetic_order": "ferromagnetic", "kind_of_order_is_decided_in_this_method": false}, "notes_on_the_results": {"notes": ["At Na, Cu, Cl1, Cl2 and Cl3, a coarser mesh of k-points may change the gradient by up to a quarter, or by 0.04 × 10²¹ V/m² where it is small.", "Where the asymmetry is near 1, Vzz's sign and axis say little.", "The remaining notes are on the crystal's structure and ground state.", "Started from a learned potential's guess instead, DFT relaxes the crystal into another form, with space group P-1 and 23.23 Å³ per atom, which is 6 meV per atom lower, and which the energy above the hull doesn't count.", "The magnetic order is undecided, since the lowest states are too close to rank with confidence.", "The electrons with a U may settle in several states, and this is the lowest that a search found in this cell.", "The crystal comes out as a metal with its U, which suits insulators: a U favours moments, and an order of charges or orbitals that would open a gap can be missed."]}, "run_times": {"this_property": ["r²SCAN+U+rVV10 single point with electric field gradients (20 atoms, 405 k-points, spin-polarised): 6.9 min on 16 vCPUs (Intel Xeon).", "r²SCAN+U+rVV10 single point with electric field gradients on a coarser k-mesh as a check (20 atoms, 196 k-points, spin-polarised): 84 s on 16 vCPUs (Intel Xeon).", "Together these used 2.2 vCPU-hours."]}}